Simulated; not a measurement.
{"material": "amorphous Sb₄₆Te₃₉Se₁₅", "family": "selector and phase-change alloys", "design": {"base": "Sb", "second": "Te", "second_percent": 39, "third": "Se", "third_percent": 15, "fourth": null, "fourth_percent": 0}, "nominal_atomic_percent": {"Sb": 46.0, "Se": 15.0, "Te": 39.0}, "method": "One cell of this glass, which learned potentials quenched from the melt and DFT then relaxed. One cell's values scatter about the glass's. The melts were cooled under a load, which was chosen to bring six trial glasses near their measured densities. So fast a quench leaves more disorder than a real glass has, and the composition may really crystallise or unmix. VASP then calculated the cells in r²SCAN+rVV10 at one k-point, without spin. A cell counts as relaxed if no force is over 0.15 eV/Å. A learned potential proposes how the ions follow a strain or a field, and directions in which it slides are pinned. That can leave one cell's modulus a fifth too high. The moduli are Voigt's averages, an upper bound. Neighbours are counted within 0.4 Å of the sum of their covalent radii but not across four-membered rings, and their means are over the atoms. The mean bond length averages each kind of bond's median. The formation energy is from the elements' crystals and molecules, whose runs had their own cutoff and k-meshes, with no correction. The electrons' responses are plain r²SCAN's. The spectrum is of independent electrons on a finer mesh, with the empty bands raised by HSE06's shift. Tauc's line is fitted where α is 100,000 to 400,000 per cm. The index is at 1550 nm, from that spectrum alone. The index leaves out the defects' absorption, below the Tauc gap or under 0.25 eV in r²SCAN. A nearly gapless cell's index can be a fifth from the others'.", "check_against_measurements": {"summary": "Against measurements on chalcogenide films and glasses, this method's mean error, and its root-mean-square error in a change, were: density 3% low and 4% (32 cases, and 1 with no value); Young's modulus 14% low and 20% (32 cases); index 7% high and 11% (18 cases); dielectric constant κ 4% high and 24% (8 cases, and 2 with no value); Tauc gap 22% low and 29% (27 cases). Over amorphous materials of all sorts, they were 1% high and 2% for 50 bond lengths, and 1% high and 13% for 53 coordination numbers. Between like materials the Tauc gap did no better than predicting no change. There were too few cases to judge dielectric constant κ. No formation energy or thermal conductivity was compared.", "properties": {"density": {"bar": "met", "least_change_taken_as_resolved": "10%"}, "Young's modulus": {"bar": "missed, with an error in a change of 20%, against a bar of 13% and 44% for predicting no change", "least_change_taken_as_resolved": "22%"}, "refractive index": {"bar": "missed, with an error in a change of 11%, against a bar of 3.5% and 22% for predicting no change", "least_change_taken_as_resolved": "13%"}, "mean bond length": {"bar": "missed, with an error in a change of 2.7% among films, against a bar of 2% and 22% for predicting no change", "least_change_taken_as_resolved": "4%"}, "mean coordination number": {"bar": "missed, with an error in a change of 13% (15% among films), against a bar of 10% and 69% for predicting no change", "least_change_taken_as_resolved": "17%"}}, "failed": {"Tauc gap, between like materials": "an error in a change of 29%, against a bar of 9% and 24% for predicting no change"}}, "atoms_in_the_cell": {"Sb": 46, "Se": 15, "Te": 39}, "density_g_per_cm3": 5.785, "youngs_modulus_gpa": 22.341, "mean_coordination": 2.74, "mean_bond_length_angstrom": 2.858, "formation_energy_ev_per_atom": -0.034, "bulk_modulus_gpa": 18.42, "shear_modulus_gpa": 8.607, "failures": [], "structure_from_the_learned_potential": {"cubic_cell_side_angstrom": 14.776, "positions_angstrom": {"Sb": [[2.244, 1.12, 4.24], [6.859, 11.641, 11.992], [14.706, 0.046, 7.674], [14.588, 6.938, 0.165], [8.804, 0.674, 14.402], [14.491, 7.262, 10.971], [7.66, 1.729, 10.278], [3.091, 10.355, 10.524], [10.762, 12.098, 13.2], [12.091, 3.37, 8.202], [13.78, 10.221, 6.482], [9.071, 7.503, 9.204], [0.575, 4.526, 3.066], [10.672, 4.648, 4.374], [1.455, 14.457, 11.549], [3.367, 4.614, 6.043], [6.96, 4.498, 1.174], [7.791, 5.76, 7.267], [0.747, 13.621, 0.803], [6.518, 2.769, 4.641], [10.744, 9.273, 0.809], [6.853, 9.393, 8.706], [13.368, 12.354, 2.395], [0.941, 10.684, 13.765], [4.353, 6.23, 10.091], [6.447, 12.67, 9.299], [10.048, 4.544, 12.739], [6.213, 12.236, 5.664], [10.881, 8.138, 12.831], [5.004, 8.039, 3.172], [5.855, 14.686, 2.509], [11.986, 1.039, 11.419], [9.729, 13.883, 3.843], [4.328, 10.562, 2.068], [9.854, 11.845, 7.138], [0.335, 3.324, 13.352], [6.534, 4.372, 9.452], [1.879, 9.243, 1.336], [13.091, 7.97, 4.766], [11.962, 1.554, 2.281], [2.241, 12.364, 5.096], [14.405, 6.325, 6.74], [12.6, 12.113, 9.999], [7.202, 8.41, 14.69], [3.121, 2.068, 9.415], [4.025, 3.15, 11.938]], "Se": [[13.372, 5.691, 12.889], [11.322, 14.037, 1.207], [12.997, 10.598, 0.469], [10.378, 2.924, 10.298], [1.649, 5.152, 0.677], [0.027, 14.016, 5.205], [5.352, 10.254, 14.498], [9.185, 11.323, 0.336], [4.074, 11.835, 8.622], [13.088, 9.289, 11.934], [11.618, 0.687, 4.726], [2.819, 13.438, 2.739], [1.495, 2.838, 6.212], [2.062, 4.885, 12.114], [6.87, 12.329, 3.118]], "Te": [[1.733, 6.708, 4.497], [6.14, 14.289, 14.534], [12.861, 5.365, 1.981], [4.14, 3.111, 3.084], [0.532, 10.398, 3.528], [9.518, 3.431, 6.795], [5.202, 6.422, 0.059], [0.544, 12.374, 9.139], [8.29, 1.609, 2.558], [0.869, 8.702, 8.062], [3.19, 12.288, 12.691], [1.944, 8.124, 12.847], [13.912, 13.761, 12.974], [9.432, 10.298, 11.349], [14.768, 1.467, 1.716], [7.189, 5.4, 3.904], [9.478, 5.666, 0.615], [9.171, 14.051, 11.786], [4.917, 7.586, 7.633], [11.156, 11.412, 4.675], [5.28, 2.584, 7.555], [8.02, 9.916, 6.045], [7.628, 2.92, 12.986], [11.778, 9.849, 8.429], [7.811, 6.399, 11.474], [4.226, 9.881, 5.268], [11.649, 2.374, 13.879], [13.203, 3.812, 5.363], [8.28, 14.35, 6.315], [5.197, 0.171, 10.756], [2.227, 4.962, 8.706], [14.45, 2.369, 10.592], [7.724, 8.677, 2.676], [11.914, 14.22, 8.147], [4.044, 14.556, 6.047], [5.498, 9.126, 11.405], [10.416, 7.276, 5.351], [2.594, 1.349, 13.73], [12.304, 6.076, 8.907]]}}, "structure_relaxed_by_dft": {"cubic_cell_side_angstrom": 15.002, "positions_angstrom": {"Sb": [[2.285, 1.116, 4.259], [6.918, 11.714, 12.127], [14.779, 0.063, 7.715], [14.886, 7.084, 0.146], [8.896, 0.629, 14.592], [14.727, 7.3, 11.235], [7.749, 1.877, 10.375], [3.173, 10.847, 10.521], [10.895, 12.197, 13.307], [12.251, 3.465, 8.415], [14.096, 10.378, 6.822], [8.978, 7.765, 9.334], [0.369, 4.642, 3.165], [10.906, 4.827, 4.547], [1.297, 14.774, 11.687], [3.345, 4.568, 6.106], [7.057, 4.584, 1.191], [7.795, 5.845, 7.403], [0.749, 13.818, 0.879], [6.687, 2.858, 4.778], [10.975, 9.516, 0.869], [6.733, 9.569, 8.663], [13.576, 12.488, 2.42], [0.996, 10.776, 13.885], [4.105, 6.452, 9.771], [7.034, 12.412, 9.376], [10.153, 4.642, 12.912], [6.333, 12.345, 5.682], [11.143, 8.231, 13.121], [5.04, 8.294, 3.233], [5.91, 14.861, 2.532], [12.18, 1.089, 11.665], [9.972, 14.042, 3.897], [4.39, 10.775, 1.986], [9.978, 12.064, 7.315], [0.436, 3.544, 13.548], [6.478, 4.489, 9.628], [1.912, 9.416, 1.333], [13.333, 8.165, 5.035], [12.194, 1.562, 2.244], [2.219, 12.534, 5.16], [14.697, 6.46, 6.98], [12.771, 12.231, 10.334], [7.319, 8.514, 14.982], [3.258, 1.815, 9.566], [4.082, 3.113, 12.036]], "Se": [[13.594, 5.771, 13.151], [11.567, 14.281, 1.208], [13.204, 10.811, 0.414], [10.589, 2.982, 10.438], [1.606, 5.233, 0.683], [0.034, 14.249, 5.258], [5.45, 10.308, 14.645], [9.366, 11.494, 0.368], [4.38, 12.487, 8.932], [13.34, 9.349, 12.257], [11.741, 0.789, 4.701], [2.745, 13.531, 2.718], [1.472, 2.677, 6.249], [2.104, 5.001, 12.149], [6.977, 12.524, 3.148]], "Te": [[1.773, 6.693, 4.633], [6.366, 14.335, 14.788], [13.03, 5.737, 2.073], [4.305, 3.053, 3.223], [0.52, 10.529, 3.529], [9.767, 3.547, 6.948], [5.291, 6.569, 0.184], [0.622, 12.79, 9.255], [8.271, 1.54, 2.705], [0.96, 8.766, 8.359], [3.136, 12.505, 12.906], [1.992, 8.267, 12.978], [14.047, 14.024, 13.193], [9.576, 10.295, 11.634], [0.002, 1.446, 1.587], [7.365, 5.461, 3.916], [9.588, 5.699, 0.578], [9.284, 14.18, 12.051], [5.042, 7.161, 7.249], [11.503, 11.732, 4.933], [5.338, 2.569, 7.717], [8.176, 10.086, 6.099], [7.808, 2.923, 13.084], [12.011, 10.004, 8.674], [7.807, 6.516, 11.58], [4.226, 10.156, 5.328], [11.795, 2.509, 14.086], [13.458, 3.976, 5.478], [8.52, 14.454, 6.361], [5.378, 0.439, 11.173], [2.126, 4.759, 8.728], [14.665, 2.341, 10.8], [7.818, 8.801, 2.746], [12.013, 14.319, 8.55], [4.153, 14.715, 5.923], [5.411, 9.318, 11.424], [10.647, 7.453, 5.553], [2.633, 1.525, 13.897], [12.495, 6.212, 9.049]]}}, "run_times": ["melt and quench on a learned NEP in LAMMPS, and an anneal on PET-MAD-S 1.6, 6 runs (100 atoms): 924 to 1,242 s each on 4 vCPUs (AMD EPYC).", "r²SCAN+rVV10 relaxation in VASP, 5 runs (100 atoms): 1,068 to 1,898 s each on 16 vCPUs (AMD EPYC, Intel Xeon).", "r²SCAN response to a field in VASP, 2 runs (100 atoms): 3,010 to 3,272 s each on 16 vCPUs (AMD EPYC).", "r²SCAN+rVV10 force constants in VASP, 2 runs (100 atoms): 546 to 1,030 s each on 16 vCPUs (AMD EPYC).", "r²SCAN+rVV10 elastic constants in VASP, 5 runs (100 atoms): 958 to 1,652 s each on 16 vCPUs (AMD EPYC).", "HSE06 levels in VASP, 4 runs (100 atoms): 196 to 252 s each on 16 vCPUs (AMD EPYC).", "r²SCAN optical spectrum in VASP, 4 runs (100 atoms): 545 to 1,186 s each on 16 vCPUs (AMD EPYC, Intel Xeon).", "r²SCAN response to a field in VASP, with no result, 2 runs: 92 to 8,057 s each on 16 vCPUs (Intel Xeon)."]}